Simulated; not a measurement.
{"film": "hydrogenated amorphous silicon carbonitride (SiCN:H) with 21% H", "gas": "Cl₂", "method": "Plane-wave PAW DFT in VASP 6.6.1, at Γ, in fixed periodic cells with one neutral molecule or atom of the gas. The learned potential PET-MAD-S 1.6, with D3, proposed the sites and paths, and chose the optimiser's steps. Any structure here was then relaxed on r²SCAN+rVV10's own forces, with a cutoff of 400 eV and VASP's standard PAW datasets for most non-metals. Those settings also gave the vibrations, and leave multiple bonds such as N₂'s about 1% too long. Energies are single points at those structures, with more accurate datasets and a cutoff of 600 eV, in r²SCAN+rVV10, rev-vdW-DF2, PBE0-D3(BJ) and r²SCAN. The last lacks long-range dispersion, and any of them may prefer another site or path than the first's. Spin is assumed to be absent. Energies have no zero-point or thermal term, unless they say so.", "cells": "The film is modelled by 5 periodic cells, with no surface, which were chosen from 12 for a low energy and a wide gap. Each was built from chosen groups, with no dangling bond, by Wooten, Winer and Weaire's bond switching on our own rough springs, at a chosen 2.35 g/cm³, so its chemistry is assumed, and a deposited film has more defects. The learned potential PET-MAD-S 1.6 then relaxed each, with or without a brief anneal, and kept whichever of 60 or more local disturbances lowered it, and r²SCAN+rVV10 relaxed it to zero stress. Relaxing them broke a few bonds in four of the five, so their gaps may be those of defects. This case tried 5 of them, with their atoms relaxed again in VASP.", "check_against_measurements": "This case has no verdict of its own. r²SCAN+rVV10's medians, with zero-point energy, were compared with measurements by marks that were set beforehand. For He, Ne, H₂, O₂, Ar and N₂ in plain, melt-quenched amorphous SiO₂ they're 0.07 eV from silica glass's heats of solution on average, and five bind too strongly. That passes the mark of 0.1 eV, but is 64% of their mean size, so it shows little more than that they're small. SiO₂ of ordinary density that was built by bond switching does the same.", "known_errors": "These are in r²SCAN+rVV10, with percentages of the values' mean size. A case's cells scatter by 0.12 eV (33%) on average, as a standard deviation, so a median of five is itself rough. In cells of 22 films, nearly all of light elements, eight k-points, relaxing at the final settings, or single points in a second code (our DFT code) each moved the value by at most 0.006 eV (under 2%) on average, as did eight copies of the cell with one molecule, in the learned potential. A harder search from another seed found a site more than 0.05 eV lower in 1 of 30 cells, by 0.38 eV (57% of that one).", "film_alone": {"atoms_in_a_cell": {"Si": 46, "N": 32, "C": 26, "H": 28}, "density_g_per_cm3": 2.45, "median_gap_at_Γ_eV": {"r²SCAN+rVV10": 1.91, "rev-vdW-DF2": 1.65, "PBE0-D3(BJ)": 3.42, "r²SCAN": 1.92}}, "definitions": "A cell's energy of solution is that of moving one molecule or atom from the vacuum to the lowest site found in that cell, and is negative where it binds. The gas has to stay whole, with no new covalent bond, though it may bind to a metal's ion, and H₂O, NH₃, HF and H₂ to any cation. The potential relaxed it from dozens of starts in each cell, and r²SCAN+rVV10 from the lowest few of those. A real film also has rare sites that cells so small lack, which could hold the first of a gas more tightly. The gas's vibrations are harmonic, with the film held. One whose force constant is negative or under 0.05 eV/Å² is listed as soft, and is raised to that wherever it's used. The film's strain energy is that of its atoms as they stand, with the gas taken away, minus the relaxed film's. Two of the film's atoms count as bonded up to 0.33 Å beyond their covalent radii's sum, but not a metal to a metal, Si or Ge, nor two cations that only share an edge. A bond is listed as broken or made only if their distance also changes by more than 0.5 Å.", "cells_with_a_value": 5, "doubts": ["Some of these results are doubtful; see the notes after them."], "free_gas_in_r²SCAN+rVV10": {"bonds_Å": [1.98], "wavenumbers_per_cm": [560]}, "median_energy_of_solution_eV": {"r²SCAN+rVV10": -0.31, "rev-vdW-DF2": -0.31, "PBE0-D3(BJ)": -0.22, "r²SCAN": 0.19}, "methods_with_dispersion_agree": {"on_the_sign": true, "spread_eV": 0.09, "as_a_percent_of_r²SCAN+rVV10's": 29}, "r²SCAN+rVV10's_median_with_the_gas's_zero-point_energy_eV": -0.28, "by_cell": {"cell 1": {"energy_above_the_free_gas_eV": {"r²SCAN+rVV10": 0.78, "rev-vdW-DF2": 0.8, "PBE0-D3(BJ)": 0.8, "r²SCAN": 1.35}, "r²SCAN+rVV10": {"zero-point_energy_above_the_free_gas's_eV": 0.05, "gas's_wavenumbers_per_cm": [130, 160, 180, 230, 260, 340], "gas's_bonds_Å": [2.118], "nearest_contacts_Å": "Cl···H 1.93, Cl···H 2.11, Cl···H 2.11, Cl···H 2.32, Cl···H 2.38, Cl···N 2.46", "gas's_Bader_charge": -0.29, "from_its_centre_to_the_untouched_film's_nearest_atom_Å": 1.77, "film's_largest_move_Å": "H 0.58", "film's_strain_energy_eV": 0.6, "film's_bonds_changed": "none", "gas's_atoms_from_its_centre_Å": "Cl 0.45 0.70 -0.66; Cl -0.45 -0.70 0.66", "film's_atoms_within_4_Å_of_that_centre": "H -0.52 1.70 0.93; H 1.54 -1.13 1.22; H 0.47 -1.96 -1.15; H -1.86 -1.11 -1.15; H 1.72 -1.08 -1.96; N -0.91 1.97 1.84; C 0.89 -1.77 -2.14; H -0.89 -2.12 1.89; N 2.38 -0.83 1.70; C -2.06 -0.74 -2.16; H -2.44 0.26 -2.04; Si -0.44 -0.85 -3.13; N 1.27 2.23 -2.40; N -1.52 2.53 -1.98; Si -0.67 -1.73 3.31; Si 2.13 0.10 3.17; Si 0.35 2.60 2.86; Si -0.24 2.37 -3.06; N 0.63 3.84 -0.39; H -2.19 -3.20 0.60; N 3.15 2.19 -0.85; Si -2.57 2.51 1.59; N 1.97 1.81 2.92"}}, "cell 2": {"energy_above_the_free_gas_eV": {"r²SCAN+rVV10": -0.51, "rev-vdW-DF2": -0.53, "PBE0-D3(BJ)": -0.43, "r²SCAN": 0.03}, "r²SCAN+rVV10": {"zero-point_energy_above_the_free_gas's_eV": 0.03, "gas's_wavenumbers_per_cm": [90, 90, 130, 180, 220, 290], "gas's_bonds_Å": [2.158], "nearest_contacts_Å": "Cl···H 2.28, Cl···N 2.40, Cl···H 2.48, Cl···H 2.48, Cl···H 2.49, Cl···H 2.50", "gas's_Bader_charge": -0.28, "from_its_centre_to_the_untouched_film's_nearest_atom_Å": 1.98, "film's_largest_move_Å": "H 0.46", "film's_strain_energy_eV": 0.26, "film's_bonds_changed": "none", "gas's_atoms_from_its_centre_Å": "Cl 0.17 0.13 -1.06; Cl -0.17 -0.13 1.06", "film's_atoms_within_4_Å_of_that_centre": "H 2.04 -0.40 0.14; H -0.38 -2.35 -0.34; H -2.31 0.05 -1.31; H -1.33 2.08 1.14; H 0.83 -1.88 -2.40; C 3.07 -0.72 0.30; H 1.02 3.10 0.57; H -0.66 -0.14 -3.38; N 0.31 0.19 -3.46; N -2.85 0.08 -2.18; Si -0.02 -3.68 0.15; H 0.07 3.66 -0.78; H 3.20 0.18 -2.16; H -2.30 0.64 3.06; Si -1.07 3.50 1.41; C 0.35 3.93 0.26"}}, "cell 3": {"energy_above_the_free_gas_eV": {"r²SCAN+rVV10": -0.68, "rev-vdW-DF2": -0.71, "PBE0-D3(BJ)": -0.62, "r²SCAN": -0.17}, "r²SCAN+rVV10": {"zero-point_energy_above_the_free_gas's_eV": 0.03, "gas's_wavenumbers_per_cm": [60, 80, 100, 150, 170, 400], "gas's_bonds_Å": [2.052], "nearest_contacts_Å": "Cl···H 2.38, Cl···H 2.56, Cl···N 2.57, Cl···H 2.81, Cl···H 2.86, Cl···H 2.88", "gas's_Bader_charge": -0.14, "from_its_centre_to_the_untouched_film's_nearest_atom_Å": 2.6, "film's_largest_move_Å": "H 0.12", "film's_strain_energy_eV": 0.07, "film's_bonds_changed": "none", "gas's_atoms_from_its_centre_Å": "Cl -0.13 -0.42 -0.93; Cl 0.13 0.42 0.93", "film's_atoms_within_4_Å_of_that_centre": "H -0.92 -2.42 0.45; H 2.69 -0.18 -0.05; H -0.08 -1.34 2.51; H -0.55 2.33 -1.67; H -2.52 1.73 -0.93; H 1.71 -2.66 -1.39; N -0.79 -3.38 0.78; N 0.47 1.93 2.98; H -1.97 2.26 1.99; H -2.51 -1.26 -2.28; N -0.43 3.57 0.63; H 1.04 2.64 -2.36; H 2.61 -2.48 0.88; N -0.69 -1.89 3.12; Si 3.57 0.42 0.98; N 1.87 -2.90 1.44; H -3.52 -0.27 -1.22; Si -0.72 2.98 2.23; C -0.01 2.98 -2.36; N 3.02 2.07 1.39; C -3.18 2.40 -0.36"}}, "cell 4": {"energy_above_the_free_gas_eV": {"r²SCAN+rVV10": 1.54, "rev-vdW-DF2": 1.47, "PBE0-D3(BJ)": 1.44, "r²SCAN": 2.09}, "r²SCAN+rVV10": {"zero-point_energy_above_the_free_gas's_eV": 0.05, "gas's_wavenumbers_per_cm": [100, 160, 210, 250, 310, 360], "gas's_bonds_Å": [2.203], "nearest_contacts_Å": "Cl···N 2.03, Cl···H 2.20, Cl···H 2.31, Cl···H 2.34, Cl···N 2.52, Cl···H 2.57", "gas's_Bader_charge": -0.47, "from_its_centre_to_the_untouched_film's_nearest_atom_Å": 1.57, "film's_largest_move_Å": "H 0.68", "film's_strain_energy_eV": 1.44, "film's_bonds_changed": "none", "gas's_atoms_from_its_centre_Å": "Cl 0.56 -0.89 -0.32; Cl -0.56 0.89 0.32", "film's_atoms_within_4_Å_of_that_centre": "H -0.78 -0.02 -1.83; H -1.74 -1.45 -1.40; H -1.08 0.28 2.48; C -0.99 0.87 -2.41; H 0.96 -0.90 -2.63; Si 1.53 0.51 2.51; Si 0.14 2.25 -2.02; H 1.55 1.73 -1.98; N 1.73 -2.52 -0.66; H -3.10 0.47 0.30; C -0.26 0.36 3.19; C 2.59 -1.00 1.81; H 3.06 -0.11 -1.35; N 1.86 2.15 1.82; N -1.01 3.22 1.18; Si -2.70 1.42 -1.93; Si 2.18 -2.66 1.22; H -1.26 -3.49 0.41; H -0.24 -0.57 3.77; H -1.74 2.89 1.81; C -3.76 0.57 -0.58; H -3.22 -2.12 -0.10; Si -1.91 -2.05 -2.73; Si 0.48 -3.72 -1.15; C 1.04 -0.79 -3.72; Si 0.52 3.38 1.97"}}, "cell 5": {"energy_above_the_free_gas_eV": {"r²SCAN+rVV10": -0.31, "rev-vdW-DF2": -0.31, "PBE0-D3(BJ)": -0.22, "r²SCAN": 0.19}, "r²SCAN+rVV10": {"zero-point_energy_above_the_free_gas's_eV": 0.03, "gas's_wavenumbers_per_cm": [70, 90, 140, 200, 220, 370], "gas's_bonds_Å": [2.122], "nearest_contacts_Å": "Cl···H 2.02, Cl···N 2.25, Cl···H 2.44, Cl···H 2.64, Cl···H 2.75, Cl···Si 2.83", "gas's_Bader_charge": -0.35, "from_its_centre_to_the_untouched_film's_nearest_atom_Å": 2.22, "film's_largest_move_Å": "H 0.36", "film's_strain_energy_eV": 0.3, "film's_bonds_changed": "none", "gas's_atoms_from_its_centre_Å": "Cl -0.07 0.66 0.83; Cl 0.07 -0.66 -0.83", "film's_atoms_within_4_Å_of_that_centre": "H 2.25 -0.03 1.12; H -1.40 -1.97 1.09; H 0.30 -1.13 -2.78; H -2.35 0.24 2.09; N 0.83 2.43 -1.94; N 0.28 1.79 2.74; H -1.99 2.67 -0.46; C 2.65 0.10 2.13; C -2.12 -2.78 0.95; H 1.42 -2.87 1.71; N -1.28 0.75 -3.35; Si -0.47 0.39 3.62; Si 0.27 1.68 -3.37; N -2.17 0.25 3.10; C -1.84 3.10 -1.46; N 2.38 3.11 0.07; Si 2.49 2.64 -1.57; H -3.11 -2.30 0.96; Si 2.15 1.77 2.87"}}}, "notes_on_the_results": {"doubts": ["The gas broke up or bonded to the film in 381 of the learned potential's 484 relaxations to a site, and in r²SCAN+rVV10's runs at 3 of 9 sites. Those runs are left out. Many starts force it into tight places, so that share isn't a likelihood. Such a reaction could hold it more tightly, or carry it through in another form.", "At cell 4's lowest site, the gas has taken 0.5 of an electron, so it's partly an ion, which semilocal functionals tend to favour.", "At cell 5's lowest site, the gas has taken 0.3 of an electron, so it's partly an ion, which semilocal functionals tend to favour."]}, "run_times": ["r²SCAN+rVV10 relaxation and vibrations of the free gas, in VASP (2 atoms): 328 s on 16 vCPUs (AMD EPYC).", "single points in r²SCAN+rVV10, then rev-vdW-DF2, then r²SCAN, then PBE0-D3(BJ), in VASP, 11 runs (2 to 134 atoms): 321 to 1,603 s each on 16 vCPUs (AMD EPYC, Intel Xeon).", "r²SCAN+rVV10 relaxation of the film alone, in VASP, 6 runs (132 atoms): 229 to 448 s each on 16 vCPUs (AMD EPYC).", "the search for sites and paths with the learned potential PET-MAD-S 1.6, 5 runs (134 atoms): 637 to 1,048 s each on 16 vCPUs (AMD EPYC, Intel Xeon).", "r²SCAN+rVV10 relaxation of the gas at a site, in VASP, 9 runs (134 atoms): 263 to 891 s each on 16 vCPUs (AMD EPYC, Intel Xeon).", "single points in r²SCAN+rVV10, in VASP, 5 runs (132 atoms): 251 to 303 s each on 16 vCPUs (AMD EPYC, Intel Xeon).", "r²SCAN+rVV10 vibrations of the gas in the held film, in VASP, 5 runs (134 atoms): 661 to 1,054 s each on 16 vCPUs (AMD EPYC, Intel Xeon)."]}